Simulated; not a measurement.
{"formula": "Y3Pd3Cu", "space_group": "Imm2", "property": "optical response and colour of a metal", "method": {"name": "r²SCAN", "program": "dft", "known_error": "In our tests on 21 metals, its reflectance near 633 nm missed the measured one by 4 percentage points in the median, but by 19 to 28 in copper, TiN and AuAl₂, and in an earlier test by 38 in VN."}, "notes": ["The spectrum is that of independent particles, without local fields or spin–orbit coupling. The free electrons' damping isn't calculated, but taken as 0.1 eV. The transitions between bands are smeared by 0.1 eV, and their lifetimes, which would smooth peaks and dips, are left out.", "A reflectance is a flat surface's at normal incidence, and the colour is that of its mirror reflection in daylight. They and ε are means over polarisations. The film is free-standing and has that mean ε, and the sunlight is AM1.5G. The sphere is far smaller than the wavelength, and a value for a range is a mean over photon energy.", "The lowest plasmon is taken as the first energy at which ε₁ rises through zero with an ε₂ under 2, or under 5 if that zero is sharp. The strongest peak of energy loss can lie far higher. Over 8 eV ε₁ often grazes zero, so the plasmon can be many eV wide, and another zero could have counted. Its energy hasn't been tested against measurement."], "structure": {"cell": {"a": 3.768, "b": 4.188, "c": 18.839}, "sites": [["Y", "2a", 0, 0, 0], ["Y", "2a", 0, 0, 0.3702], ["Y", "2b", 0, 0.5, 0.1836], ["Pd", "2a", 0, 0, 0.5284], ["Pd", "2a", 0, 0, 0.8318], ["Pd", "2b", 0, 0.5, 0.6219], ["Cu", "2b", 0, 0.5, 0.752]], "relaxed_in": "r²SCAN", "starting_structure": "a calculated one from the Alexandria database"}, "values": {"unscreened_plasma_energy_of_free_electrons_eV": 3.58, "least_unscreened_plasma_energy_over_polarisations_eV": 3.19, "polarisation_of_plasmon_and_onset": "along b", "lowest_plasmon_eV": 11.13, "interband_onset_eV": null, "reflectance_percent": {"450 nm": 48, "550 nm": 46, "633 nm": 54, "650 nm": 55}, "permittivity_at_633_nm": {"ε1": -2.8, "ε2": 14}, "interband_ε2": {"0.5 eV": 67, "0.75 eV": 46, "1 eV": 34, "1.25 eV": 30, "1.5 eV": 19, "2 eV": 14, "3 eV": 12, "5 eV": 5.9}, "plasmonic_quality_−ε1/ε2_at_633_nm": 0.19, "colour_CIELAB": {"L*": 75, "a*": 4, "b*": 0, "C*": 4}, "sunlight_absorbed_by_an_opaque_piece_percent": 41, "daylight_through_a_10_nm_film_percent": 33, "width_of_hyperbolic_range_eV": 0.0, "absorption_of_a_small_sphere_in_water_um2_per_um3": {"400 to 700 nm": 20, "700 to 1350 nm": 6.0}, "mean_interband_ε2_from_800_to_2500_nm": 37}, "ground_state": {"method": "r²SCAN", "program": "dft", "energy_above_hull_meV_per_atom": 55, "magnetic_order": "none"}, "notes_on_the_results": {"notes": ["The free electrons' plasma energy is 3.58 eV (3.2 along a, 3.8 along b and 3.7 along c). The plasmon is given for light polarised along b, where the crystal conducts best. That polarisation's ε₁ first rises through zero at 0.84 eV, but with an ε₂ of 39 that is too damped to count as a plasmon. The lowest zero that is sharp, or has little loss, is the plasmon at 11.13 eV.", "For light polarised along b, the ε₂ of the transitions between bands is already over 1 at 0.3 eV, the lowest energy that is looked at, so no onset is given. A clear window, in which it stays under 1 just above the plasmon, is looked for only where the plasmon lies under 5 eV.", "At 633 nm, by axis, ε is 0.54 + 17i along a, −4.6 + 17i along b and −4.4 + 9.1i along c. Depending on the polarisation, it reflects 50% along a, 57% along b and 53% along c, a contrast of 7 points.", "The absorption of a small sphere of it in water has no strong, clear peak between 0.5 and 5 eV, but rises to 85 μm² per μm³ by 5 eV. The sphere's plasmon needs ε₁ near −3.5 and a small ε₂.", "From 2.05 eV to 2.58 eV, ε₁ is negative for one polarisation and positive for another, and that is the widest of several such stretches. But to count as hyperbolic it has to be larger in size than ε₂ in both, and no such range is 0.05 eV wide. Within that stretch it comes nearest at 2.24 eV, where ε is 3.1 + 14i along a, −4.2 + 14i along b and 0.40 + 8.9i along c."]}, "run_times": {"this_property": ["r²SCAN single point with independent-particle optics (7 atoms, 432 k-points, 108-point k-mesh for the optics, 127 bands, k·p interpolation between the k-points): 1.9 min on 4 vCPUs (Intel Xeon)."]}}